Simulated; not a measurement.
{"material": "amorphous Si₉₃O₇ at 2.376 g/cm³", "nominal_atomic_percent": {"O": 7.0, "Si": 93.0}, "how_its_cells_were_made": "Learned potentials (NEPs) cooled 6 melts of about 100 atoms (starting temperature 1900 to 2200 K) at 3.3 to 14 K/ps, at the stated density. Of several coolings of each, the amorphous one of lowest energy was annealed by the learned potential PET-MAD. The amorphous ones were 6 from NEP89. VASP, in r²SCAN+rVV10 without spin, then relaxed each glass's atoms at 0 K. Springs hindered gas molecules from forming while it was hot. The density is an input. So fast a quench leaves far more dangling bonds than a real film has, and the composition may really crystallise or unmix.", "cell": "Number 4 of 6. One cell's values scatter about the glass's.", "atoms_in_the_cell": {"O": 7, "Si": 93}, "structure": {"method": "A learned potential's quench, last relaxed in r²SCAN+rVV10 by our DFT code.", "cubic_cell_side_angstrom": 12.394, "positions_angstrom": {"O": [[2.63, 10.75, 7.48], [5.93, 12.38, 10.75], [5.14, 1.39, 8.75], [4.57, 12.3, 6.29], [4.95, 11.17, 8.57], [6.37, 8.94, 4.53], [4.71, 9.73, 6.28]], "Si": [[11.26, 0.91, 9.81], [4.58, 0.2, 11.72], [2.04, 3.58, 8.18], [2.13, 7.63, 10.78], [11.94, 11.16, 8.96], [8.3, 9.81, 0.76], [7.61, 3.82, 9.06], [10.34, 10.69, 7.32], [6.52, 5.71, 3.91], [0.24, 0.56, 6.02], [9.32, 4.1, 10.61], [10.33, 1.7, 3.09], [6.95, 0.2, 3.54], [0.04, 1.86, 4.1], [0.07, 8.03, 1.42], [3.84, 7.05, 6.07], [1.97, 1.33, 7.45], [8.18, 4.16, 4.24], [7.37, 11.93, 1.33], [1.56, 6.94, 6.75], [0.58, 9.03, 11.86], [1.29, 11.17, 12.25], [9.03, 10.25, 10.96], [7.44, 7.7, 4.6], [4.54, 5.06, 5.05], [8.39, 6.96, 6.6], [11.94, 10.62, 5.67], [0.66, 4.45, 9.83], [0.93, 4.69, 6.42], [9.11, 0.15, 10.35], [4.76, 9.17, 4.7], [3.92, 2.31, 0.08], [4.2, 10.97, 7.14], [9.76, 5.33, 5.72], [6.0, 6.06, 1.7], [5.1, 11.35, 1.22], [11.09, 3.36, 9.33], [3.15, 4.39, 3.29], [5.63, 2.89, 8.34], [9.48, 8.45, 3.82], [1.85, 11.67, 8.64], [7.01, 5.62, 7.79], [8.47, 1.1, 12.38], [1.58, 2.18, 0.49], [8.45, 3.44, 0.31], [10.92, 1.63, 7.18], [6.69, 8.08, 0.69], [9.49, 8.56, 7.82], [0.97, 4.01, 4.18], [10.94, 7.55, 9.31], [4.62, 9.16, 0.64], [11.61, 5.13, 3.04], [4.08, 4.47, 8.96], [6.56, 4.85, 12.17], [0.76, 6.74, 9.03], [9.04, 0.25, 4.53], [2.88, 5.84, 12.15], [3.66, 6.21, 1.93], [1.07, 4.39, 12.16], [4.85, 11.43, 3.57], [9.82, 6.44, 0.66], [10.97, 10.93, 1.89], [3.51, 0.95, 3.6], [3.75, 1.3, 5.92], [8.71, 1.08, 6.71], [11.15, 3.99, 7.04], [4.45, 4.28, 11.3], [8.03, 11.92, 8.36], [9.63, 3.88, 2.46], [4.5, 2.69, 2.39], [7.14, 6.91, 11.08], [12.07, 5.82, 0.92], [0.43, 8.41, 5.24], [10.12, 8.62, 1.62], [5.81, 8.16, 9.58], [3.6, 8.4, 2.66], [1.46, 0.94, 2.57], [0.01, 0.75, 11.89], [9.44, 6.45, 10.76], [10.54, 0.62, 0.99], [5.92, 12.39, 9.12], [6.45, 2.49, 3.78], [11.22, 9.53, 10.49], [4.92, 6.54, 8.08], [2.98, 11.29, 10.68], [7.65, 3.32, 6.71], [5.34, 3.02, 5.88], [11.08, 6.9, 4.52], [3.94, 9.11, 10.77], [7.76, 9.55, 9.05], [0.92, 11.11, 2.14], [10.24, 10.69, 4.1], [1.4, 9.0, 3.11]]}}, "density": {"method": "It's an input.", "g_per_cm3": 2.38}, "pressure": {"method": "The static pressure at that density, in r²SCAN+rVV10 by our DFT code.", "known_error": "It was within 1.5 GPa of VASP's in 19 films. It depends on the quench, and isn't a prediction of a deposited film's stress.", "gpa": 1.3}, "thermal_conductivity": {"method": "Calculated by the harmonic theory of Allen and Feldman, in r²SCAN+rVV10 without spin, by our plane-wave PAW DFT code. That relaxed the cell's atoms again at its volume, to 0.003 eV/Å, and found its force constants by perturbation theory, at 500 eV and the k-point (¼, ¼, ¼). They were interpolated to 4×4×4 wavevectors, with the long-ranged forces of the Born charges. A mode's diffusivity sums its couplings to the others by the heat flux, and we gave that sum's delta function a Gaussian's standard deviation of 1.1 meV, which is four spacings of the lower half of the modes. The modes have Bose–Einstein statistics, and the structure is frozen at every temperature. Anharmonicity, the long free paths of sound waves, any electrons' heat and a film's interfaces are left out.", "known_error": "It failed its check, and can read far too low. For 17 films of silicon nitride, silicon and carbon at room temperature, it gave a median 0.7 of the measured value, and 0.4 to 1.0 for eight in ten. It told them apart no better than one constant does. Hydrogenated silicon came out at a third of the measured value, and a bulk diamond-like carbon at under a tenth. Three carbon films read 0.8 to 1.5 at room temperature, and 0.4 to 0.9 at 100 K.", "cautions": ["Some of these results are doubtful; see the notes after them."], "at_300_k_w_per_m_k": 0.722, "along_x_y_and_z_at_300_k_w_per_m_k": [0.7, 0.778, 0.689], "by_temperature_w_per_m_k": {"100 K": 0.437, "150 K": 0.572, "200 K": 0.649, "250 K": 0.694, "300 K": 0.722, "400 K": 0.753, "500 K": 0.769, "600 K": 0.778}, "notes_on_the_results": {"cautions": ["In this cell, halving or doubling the Gaussian changes the value at 100 K by 12%."]}}, "dielectric_response": {"method": "Perturbation theory in r²SCAN+rVV10 by our DFT code, on a shifted 2×2×2 mesh, with the ions' part from the harmonic modes at Γ. One soft mode can dominate that part in a cell.", "known_error": "These weren't checked against measurements, and defect levels in a quenched cell's gap can inflate them. In 16 cells the electronic constant was a median 7% above that of a method in VASP, and the static one 11%.", "electronic_dielectric_constant": 19.1, "static_dielectric_constant": 22.3, "mean_born_charges_e": {"O": -2.78, "Si": 0.21}}, "run_times": ["r²SCAN+rVV10 relaxation, perturbation theory with a field and Allen–Feldman sums in our DFT code (100 atoms): 1,693 s on 16 vCPUs (AMD EPYC)."]}